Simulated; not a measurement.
{"formula": "Ca2Sn3O8", "space_group": "C2/m", "property": "spin–orbit splittings at the band edges", "method": {"name": "r²SCAN with spin–orbit coupling", "program": "dft", "known_error": "In our tests on 11 semiconductors with no atom heavier than tellurium, r²SCAN's split-off energies were typically 5% under the measured ones (in Carrier and Wei, arXiv:cond-mat/0403409), while its gaps are usually too narrow, and its spin splittings have had only one test against measurement (Sakano et al., arXiv:1205.3005)."}, "notes": ["The bands, and so the gap, were made self-consistent with spin–orbit coupling, with no atom moved.", "The crystal has an inversion, which with time reversal keeps every level twofold, so no band's spins are split.", "Coordinates of k are in the reciprocal axes of the conventional cell.", "The remaining notes are on the crystal's structure and ground state.", "The gap in r²SCAN is typically 20 to 30% too narrow, by our tests."], "values": {"r²SCAN_gap_without_the_coupling_eV": 3.28, "r²SCAN_gap_with_the_coupling_eV": 3.28, "valence_top_at": "near k = (0.04, 0.54, 0.19)", "conduction_bottom_at": "Γ", "valence_spin_splitting_meV": 0, "valence_spin_splitting_coefficient_α_eV_Å": 0, "conduction_spin_splitting_meV": 0, "conduction_spin_splitting_coefficient_α_eV_Å": 0}, "structure": {"cell": {"a": 11.363, "b": 6.35, "c": 5.335, "beta": 110.64}, "sites": [["Ca", "4i", 0.2803, 0, 0.8452], ["Sn", "2a", 0, 0, 0], ["Sn", "4h", 0, 0.2619, 0.5], ["O", "4i", 0.1013, 0, 0.4138], ["O", "4i", 0.3919, 0, 0.5581], ["O", "8j", 0.1089, 0.2206, 0.8974]], "relaxed_in": "r²SCAN", "starting_structure": "a calculated one from the Materials Project"}, "ground_state": {"method": "r²SCAN", "program": "dft", "energy_above_hull_meV_per_atom": 17, "magnetic_order": "none"}, "notes_on_the_results": {"notes": ["Without the coupling, neither edge is a threefold level that lies clear of the other bands, so no split-off energy is given."]}, "run_times": {"this_property": ["r²SCAN+SOC single point with band energies (13 atoms, 60 k-points, with a search for the band edges): 2.5 min on 16 vCPUs (AMD EPYC)."]}}